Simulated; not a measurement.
{"fragment": "CoCp2", "formula": "CoC10H10", "covered_by": "Si*, 22 in the cell, or 14.1 a nm²", "abbreviations": {"Cp": "cyclopentadienyl, C5H5"}, "face": "CoSi(100)", "about": "Part of a network of reactions for the thermal atomic layer deposition of CoSi on itself. The slab was cut from the crystal at rev-vdW-DF2's lattice (a = 4.419 Å), and is 7.5 Å thick, with its lowest 50% of atoms held and Co and Si outermost. In rev-vdW-DF2 it had the lowest surface energy, by only 1 to 3%, of 29 endings of 6 low-index faces that aren't polar, each in its smallest cell, at chemical potentials midway between those of the film's equilibria with its two neighbouring solids. In rev-vdW-DF2's tests of this slab with Cl, CO and an adatom, a finer k-mesh than the energies' moved an energy of adsorption by up to 0.008 eV (0.5%), a wider cell (where the site was the same) by 0.005 eV (0.3%), and more held layers by 0.01 eV (0.7%), where the percentages are of those energies' mean size. The clean slab has no moment in rev-vdW-DF2, but r²SCAN+rVV10 has a magnetic state that is 20 meV an atom lower, which isn't used.", "method": "Plane-wave PAW DFT in our DFT code. rev-vdW-DF2 made the structures and vibrations, from starts that learned potentials proposed, and r²SCAN+rVV10, optB88-vdW and RPBE are single points on those structures. optB88-vdW is close kin to rev-vdW-DF2, so their agreement shows little. RPBE has no dispersion, so it binds large fragments too weakly, to the slab and to each other. A star marks what is adsorbed. Energies are electronic, with no zero-point energy unless they say so. PET-MAD ran with D3 dispersion. The slab is Co64Si64, with its lowest 64 atoms held, in a cell of 1.56 nm² by 30 Å, with a dipole correction. Its k-mesh is 2×2 shifted for structures and 2×2 shifted for energies, which are extrapolated from a Gaussian smearing of 0.2 eV. Each energy had a search for lower electronic states. rev-vdW-DF2's also tested for a magnet, and the other methods have spin only where it found one. In a bond or a structure the slab's atoms are marked (s) and the layer's (l), and z is from the slab's highest atom under the layer alone. Atoms count as bonded within 1.22 times the sum of their covalent radii plus 0.1 Å, and hollows of different stacking aren't told apart. Wavenumbers are with the slab held still, so by the reduced mass the stretch of a bond to one of its atoms is too low, by up to about half where that atom is much the lighter. The layer is held still too, so the stretch of a heavy atom's bond to one of its light atoms can be several times too low. The layer serves as the surface. Its atoms stay near their places in the lowest arrangement found in which all touch the slab, and none of the slab's moves by over about 1.8 Å. Each energy is taken against that layer alone. Whatever the equation names is added to the whole layer. Whether such a layer would form, or last at a process's temperature, isn't tested here.", "the_layer_alone_in_rev-vdW-DF2": {"copies_by_their_bonds": {"Si to 1 Co and 1 Si": 10, "Si to 2 Co and 2 Si": 4, "Si to 2 Co and 3 Si": 2, "Si to 1 Co": 2, "Si to 2 Co and 1 Si": 2, "Si to 1 Si": 2}, "contacts_of_bonding_length_between_copies": {"Si–Si": 30}}, "known_errors": ["Against 9 binding energies of H, O and small molecules on Ru, Rh and Ir, derived from measurements, the mean absolute error was 0.33 eV (29% of the mean size) in rev-vdW-DF2, 0.49 (43%) in r²SCAN+rVV10, 0.33 (29%) in optB88-vdW and 0.29 (25%) in RPBE. In rev-vdW-DF2, all of them were too strong. RPBE's error is mostly that of NH₃ and two alkanes, which it binds too weakly or not at all. In rev-vdW-DF2, 7 differences between them of over 0.2 eV (0.61 on average) were 25% off, and 100% had the right sign. So rev-vdW-DF2 missed our pass mark (0.2 eV and 25%, with differences under 50% off and 85% right in sign). Trends between faces are barely tested. No measured case had a halogen, a precursor or a large ligand, or was on Mo or a compound.", "In all 26 whole reactions that were checked against tabulated enthalpies (of metal halides, carbonyls and RuO₄), all four methods put the way from the gaseous precursor to the film too far uphill, by a mean 1.6 to 1.9 eV a molecule (47% to 57% of the mean size). Their spread doesn't show this error, and how it's shared among the steps is unknown.", "That check is of clean faces. Among spectators only two values were checked, water's binding among O on Ru and CO's barrier to burning among O on Rh (with 0.44 of a layer, against the measured 0.5), and the mean absolute error was 0.18 eV (20% of the mean size) in rev-vdW-DF2, 0.33 (37%) in r²SCAN+rVV10, 0.18 (21%) in optB88-vdW and 0.27 (30%) in RPBE. These are too few for a pass.", "A lower arrangement may exist. A fragment that is no step's reactant has seldom had such a start.", "Of 161 random states and tops on covered faces, a search twice as long from another seed found one lower by over 0.1 eV for 29 (18%), by 1.12 eV at most, and only a higher one for 25. It found one for 1 of the 2 that had none.", "In 14 random cases with no spin in the narrower cells, VASP's r²SCAN+rVV10 gave the saddles' heights over their two ends within 0.008 eV of this program's on average (1.0% of their mean size), and 0.04 eV at worst."], "search": "The learned potential PET-MAD relaxed 112 starts, and then 96 changes to the lowest. The starts brought the free molecule down onto the layer, so a lower form may lie behind a barrier. Another learned potential relaxed the lowest again, with more starts. DFT relaxed 4 of the proposed structures.", "reaction": "CoCp2(g) → CoCp2*", "its_energy_eV": {"covered": {"rev-vdW-DF2": -1.23, "r²SCAN+rVV10": -1.1, "optB88-vdW": -1.28, "RPBE": -0.39, "range": "0.89 eV, 89% of their mean size (0.18 eV without RPBE)", "signs": "agree"}, "clean": {"rev-vdW-DF2": -1.41, "r²SCAN+rVV10": -1.33, "optB88-vdW": -1.4, "RPBE": -0.28}}, "rise_from_the_clean_face_eV": {"rev-vdW-DF2": 0.17, "r²SCAN+rVV10": 0.23, "optB88-vdW": 0.13, "RPBE": -0.12, "range": "0.35 eV, 215% of their mean size (0.10 eV without RPBE)", "signs": "differ, but only by RPBE's"}, "in_rev-vdW-DF2": {"bonded": "C to 1 Si", "bonded_on_the_clean_face": "C to 1 Co (×2)", "bonds_to_the_slab_Å": {"C14–Si(l)": [1.99]}, "own_bonds_Å": {"Co1–C2": 2.1, "Co1–C4": 2.03, "C2–C4": 1.44, "Co1–C6": 2.04, "C4–C6": 1.43, "Co1–C8": 2.04, "C6–C8": 1.43, "Co1–C10": 2.09, "C2–C10": 1.42, "C8–C10": 1.44, "Co1–C12": 2.02, "C12–C14": 1.51, "Co1–C16": 2.02, "C14–C16": 1.51, "Co1–C18": 1.98, "C16–C18": 1.43, "Co1–C20": 1.98, "C12–C20": 1.43, "C18–C20": 1.44}, "bader_charge_e": -0.38, "bader_charges_e": {"Co1": 0.66, "C2": -0.1, "C4": -0.11, "C6": -0.11, "C8": -0.11, "C10": -0.1, "C12": -0.12, "C14": -0.49, "C16": -0.12, "C18": -0.11, "C20": -0.11}, "work_function_eV": {"the_layer_alone": 4.49, "with_it": 3.84}, "structure_Å": "Co1 0.00 0.00 6.83; C2 0.35 -1.07 8.60; H3 0.57 -2.13 8.67; C4 1.30 -0.02 8.39; H5 2.38 -0.15 8.29; C6 0.60 1.24 8.34; H7 1.05 2.22 8.21; C8 -0.79 0.94 8.45; H9 -1.60 1.66 8.41; C10 -0.94 -0.48 8.63; H11 -1.89 -1.00 8.73; C12 -0.96 0.81 5.24; H13 -1.82 1.48 5.29; C14 0.38 1.22 4.68; H15 0.75 2.18 5.07; C16 1.15 0.02 5.16; H17 2.24 -0.04 5.15; C18 0.29 -1.12 5.22; H19 0.59 -2.17 5.25; C20 -1.05 -0.62 5.27; H21 -1.97 -1.21 5.34; Si(l) 0.39 1.42 2.70"}, "notes_on_the_results": {"doubts": ["CoCp2* on the clean face has a moment, but r²SCAN+rVV10 would make the whole slab a magnet. So that method ran without spin, and its energy includes rev-vdW-DF2's change with spin, of -0.00 eV."]}, "run_times": ["a search for a fragment's layers with the learned potential PET-MAD (160 atoms): 7,965 s on 16 vCPUs (AMD EPYC).", "anneals by molecular dynamics, and relaxations with a learned potential, and not DFT (150 atoms): 121 s on one shared H100.", "relaxations with a learned potential, and not DFT, 2 runs (150 to 171 atoms): 2 to 20 s each on one shared H100.", "rev-vdW-DF2 relaxation of a slab in our DFT code, 8 runs (150 to 171 atoms): 144 to 3,746 s each on 16 vCPUs (AMD EPYC, Intel Xeon).", "rev-vdW-DF2 single point on a slab in our DFT code, with a search for lower electronic states, 4 runs (150 to 171 atoms): 52 to 1,155 s each on 16 vCPUs (AMD EPYC).", "a search for a fragment's poses with the learned potential PET-MAD (171 atoms): 2,186 s on 16 vCPUs (AMD EPYC).", "r²SCAN+rVV10 single point on a slab in our DFT code, with a search for lower electronic states, 2 runs (150 to 171 atoms): 496 to 895 s each on 16 vCPUs (AMD EPYC, Intel Xeon).", "optB88-vdW single point on a slab in our DFT code, with a search for lower electronic states, 2 runs (150 to 171 atoms): 60 to 106 s each on 16 vCPUs (AMD EPYC).", "RPBE single point on a slab in our DFT code, with a search for lower electronic states, 2 runs (150 to 171 atoms): 78 to 80 s each on 16 vCPUs (AMD EPYC, Intel Xeon).", "rev-vdW-DF2 force constants of an adsorbate by finite differences in our DFT code, 4 runs (171 atoms): 1,541 to 4,035 s each on 16 vCPUs (Intel Xeon)."]}